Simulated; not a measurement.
{"formula": "Ta2O5", "space_group": "Cm", "property": "Seebeck coefficient against doping and temperature", "of": {"carriers": "holes"}, "method": {"name": "Boltzmann equation at a constant relaxation time, on r²SCAN's bands with spin–orbit coupling", "program": "The DFT code and BoltzTraP2 26.3.1", "known_error": "In our only tests with gaps over 1 eV in r²SCAN, on three oxides and TiCoSb, whose gaps reach 2.2 eV, it fell short of all 14 measured coefficients, typically by a third."}, "notes": ["BoltzTraP2 interpolated the bands from 198 k-points that symmetry leaves distinct, and misses further points near the edges by about 1 meV.", "Each mass is that of one parabolic band with as many holes and the same conductivity or Seebeck coefficient.", "The values without an axis are for grains of all orientations side by side. In so low a symmetry the axes are the conductivity's principal ones, which are found anew at each doping and temperature.", "While one sign of carrier conducts, the coefficient depends on how the relaxation time changes with energy, and not on its length. The second set of values has scattering in proportion to the density of states, which in doped crystals missed measurements by more, nearly always falling short, and sometimes had the wrong sign.", "Doping only moves the Fermi level in the static crystal's bands, which is crude at 10²¹ per cm³. Phonon drag and polarons are left out, and whether the crystal can be so doped or so heated isn't calculated.", "The remaining notes are on the crystal's structure and ground state.", "In a wide-gap oxide of Ti, V, Nb, Ta, Mo or W, the gap in r²SCAN is typically 0 to 15% below the measured edge of absorption, by our tests."], "caution": "Some of these results are doubtful; see the notes after them.", "values": {"net_doping_per_cm3": [1e+18, 1e+19, 1e+20, 1e+21], "seebeck_coefficient_microvolt_per_K": {"300 K": [707, 509, 315, 142], "600 K": [797, 599, 402, 209], "900 K": [841, 642, 444, 248]}, "seebeck_coefficient_with_scattering_by_density_of_states_microvolt_per_K": {"300 K": [619, 422, 230, 80], "600 K": [734, 535, 339, 156], "900 K": [792, 594, 396, 204]}, "seebeck_coefficient_by_axis_microvolt_per_K": {"best conducting": {"300 K": [719, 521, 326, 150], "600 K": [807, 609, 411, 218], "900 K": [849, 651, 453, 256]}, "second": {"300 K": [690, 492, 298, 125], "600 K": [776, 578, 380, 188], "900 K": [820, 622, 424, 228]}, "third": {"300 K": [694, 496, 303, 136], "600 K": [790, 592, 394, 204], "900 K": [832, 634, 436, 240]}}, "conductivity_over_relaxation_time_1e18_per_ohm_m_s": {"300 K": [0.0085, 0.085, 0.83, 7.0], "600 K": [0.0059, 0.059, 0.58, 5.4], "900 K": [0.0046, 0.046, 0.46, 4.3]}, "conductivity_over_relaxation_time_by_axis_1e18_per_ohm_m_s": {"best conducting": {"300 K": [0.014, 0.14, 1.4, 12], "600 K": [0.011, 0.11, 1.1, 10], "900 K": [0.0087, 0.087, 0.87, 8.3]}, "second": {"300 K": [0.0066, 0.065, 0.63, 4.9], "600 K": [0.0039, 0.039, 0.38, 3.4], "900 K": [0.0027, 0.027, 0.27, 2.5]}, "third": {"300 K": [0.0048, 0.048, 0.46, 3.6], "600 K": [0.0031, 0.031, 0.31, 2.8], "900 K": [0.0023, 0.023, 0.23, 2.2]}}, "fermi_level_below_the_valence_band_top_eV": {"300 K": [-0.14, -0.09, -0.02, 0.05], "600 K": [-0.36, -0.24, -0.12, 0.01], "900 K": [-0.6, -0.42, -0.24, -0.05]}, "conductivity_mass_in_electron_masses": {"300 K": [3.3, 3.3, 3.4, 4.0], "600 K": [4.8, 4.8, 4.8, 5.2], "900 K": [6.1, 6.1, 6.2, 6.5]}, "seebeck_mass_in_electron_masses": {"300 K": [5.2, 5.2, 5.3, 5.6], "600 K": [5.3, 5.3, 5.3, 5.2], "900 K": [4.9, 4.9, 4.9, 4.8]}, "highest_power_factor_over_relaxation_time_1e10_W_per_m_K2_s": {"300 K": 14, "600 K": 24, "900 K": 27}, "doping_at_that_power_factor_per_cm3": {"300 K": 8e+20, "600 K": 1e+21, "900 K": 1e+21}, "seebeck_coefficient_at_that_power_factor_microvolt_per_K": {"300 K": 157, "600 K": 209, "900 K": 248}, "gap_of_these_bands_eV": 3.56}, "structure": {"cell": {"a": 12.646, "b": 6.989, "c": 7.149, "beta": 121.84}, "sites": [["Ta", "2a", 0, 0, 0], ["Ta", "2a", 0.0483, 0, 0.5536], ["Ta", "2a", 0.4796, 0, 0.4523], ["Ta", "2a", 0.5438, 0, 0.0457], ["Ta", "4b", 0.2739, 0.2641, 0.0405], ["O", "2a", 0.0739, 0, 0.3191], ["O", "2a", 0.3158, 0, 0.161], ["O", "2a", 0.5091, 0, 0.7393], ["O", "2a", 0.5946, 0, 0.3662], ["O", "2a", 0.7285, 0, 0.1449], ["O", "2a", 0.8262, 0, 0.9457], ["O", "2a", 0.9562, 0, 0.7042], ["O", "4b", 0.1249, 0.208, 0.0603], ["O", "4b", 0.165, 0.1949, 0.737], ["O", "4b", 0.4238, 0.2005, 0.9943], ["O", "4b", 0.4255, 0.269, 0.3751]], "relaxed_in": "r²SCAN", "starting_structure": "a calculated one from the Materials Project"}, "ground_state": {"method": "r²SCAN", "program": "dft", "energy_above_hull_meV_per_atom": 56, "magnetic_order": "none"}, "notes_on_the_results": {"notes": ["The bands have a gap of 3.56 eV, against a gap of 3.60 eV without spin–orbit coupling.", "Within 0.3 eV of their top, the valence bands have maxima at a point near k = (0.72, 0, −0.7) (2 valleys), at the zone-boundary point k = (0, 0, 0.5) (one valley, in one spin–orbit branch, 0.08 eV lower), at a point near k = (0, 0.22, 0.5) (one valley, 0.12 eV lower), at a point near k = (0.58, 0, −0.47) (2 valleys, 0.19 eV lower) and further off at other points. Here k is in the reciprocal axes of the conventional cell. Valleys with a barrier of under 15 meV between them count as one. Where the coupling parts the spins, a valley that is named for a point may lie beside it.", "The highest power factor is sought among the dopings of 10¹⁷ to 10²¹ per cm³ that give the coefficient the carriers' own sign, and leave the Fermi level within 0.5 eV of the gap. At 600 and 900 K it is still rising at one of those limits.", "The remaining notes are on the crystal's structure and ground state.", "The crystal lies 56 meV per atom above another structure of this formula, one built by analogy with a form of Nb₂O₅, in space group C2/c.", "Another structure of this formula, one from the Materials Project in space group C2/m, lies 42 meV per atom below the crystal."]}, "run_times": {"this_property": ["r²SCAN+SOC single point with band energies, 2 runs (21 atoms, 48 k-points): 57 s (bands at 46 k-points) and 5.2 min (bands at 192 k-points) on 16 vCPUs (Intel Xeon).", "BoltzTraP2, band interpolation and Boltzmann transport (21 atoms, 34 bands, 198 irreducible k-points): 12 s on 4 vCPUs (AMD EPYC).", "BoltzTraP2, band interpolation and search for valleys (21 atoms, 34 bands, 198 irreducible k-points): 3 s on 4 vCPUs (AMD EPYC).", "Together these used 1.7 vCPU-hours."]}}